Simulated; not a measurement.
{"formula": "GaN", "crystal": "GaN", "space_group": "P6_3mc", "property": "how much a point defect lowers the lattice thermal conductivity", "of": {"defect": "Al between the atoms", "charge": 3, "unpaired_electrons": 0, "masses_amu": {"Al": 27.0}, "1e20_per_cm3_as_percent_of_the_atoms": 0.11}, "series": ["Defects between the atoms in GaN, at a charge of +3, as scatterers of heat", "Al between the atoms in GaN, at each charge, as a scatterer of heat", "Al between the atoms in different crystals, at a charge of +3, as a scatterer of heat"], "method": {"programs": "VASP 6.6.1 for the forces, phono3py 4.13 for three-phonon scattering and the Boltzmann equation, FourPhonon 1.3 for four-phonon scattering, and our own scripts for the sum over the three lowest branches, isotope scattering (by Tamura's formula), relaxations, force constants and T-matrix", "steps": ["The defect's spin and starting structure were taken from a separate search of ours in VASP, among several structures. By that search's energies in r²SCAN, set against HSE06's band edges, this is its stable charge for Fermi levels from 0 to 2.18 eV above the valence-band top, in a gap of 3.21 eV.", "It was relaxed in r²SCAN in supercells of 72 and 192 sites, and from r²SCAN's structure in HSE06 and in PBEsol in 72, each at that method's own lattice constants, in a uniform background charge. Since one k-point can distort a defect in the small supercell, r²SCAN relaxed it there with 3 symmetric ones, and the force that one alone then leaves was taken out of the other two methods' relaxations. Its distances and stretching constants are given for the large supercell in r²SCAN, and for the small one in the other two.", "In each of those, force constants were calculated for the guest and its first neighbours, and for any far-moved or spin-bearing atoms and their neighbours, by moves of ±0.02 Å, with symmetry used for equivalent atoms. HSE06 and PBEsol take the change from the small supercell to the large one from r²SCAN. Further out, to about 9 Å, the change in the force constants comes from the defect's strain and the pure crystal's third-order constants.", "Each phonon's rate of scattering is the T-matrix's, which holds to all orders for one defect in an endless crystal (after Mingo and others, 2010). It's averaged over the defect's orientations, multiplied by the concentration, and added to the phonon's other rates. A rate that is given for a frequency is a weighted mean over the phonons within about 12% of it, each scaled to it as the fourth power (or within about 20% and as the square, for the pure crystal's). So near a sharp resonance it can be far from the rate at that very frequency. Mass and bonds interfere, so their separate parts don't add up to the whole. A resonance here is a frequency at which one scattering channel's phase shift rises through an odd multiple of π/2, where that channel scatters as strongly as it can. It may be sharp or very broad, and is counted only if the shift goes on by at least 0.1π before it falls back. The shifts are found with the crystal's spectrum smoothed over about 0.2% of its highest frequency, so a resonance that needs a sharper feature of that spectrum, such as a flat band's edge, isn't counted. In 200 tests on coarser grids of frequencies and wavevectors, 96% gave the same result within 3%. In the others the lowest resonance moved by up to 60%, or was found on only one grid.", "The pure crystal was relaxed in each method, at 0 K and with no thermal expansion. HSE06's was relaxed in r²SCAN with the hybrid's change in the forces and stress added, as found in a supercell of 72 atoms.", "Its harmonic force constants come from moving each atom by ±0.02 Å, in r²SCAN in a supercell of 192 atoms. HSE06's and PBEsol's are those, plus the method's own difference from r²SCAN in 72 atoms. Each supercell has one k-point, away from Γ, and a cutoff of 420 eV. The dipoles' long-range part has VASP's Born charges in PBEsol, and the electronic permittivity in r²SCAN from our DFT code. It's multiplied by 1.05 in HSE06 and 0.91 in PBEsol, as fitted to their distant force constants.", "Its third- and fourth-order constants were fitted to the forces in small, randomly shaken supercells, in r²SCAN and in PBEsol. HSE06 has no fit of its own. It takes r²SCAN's, with the third order multiplied by 0.99, the ratio of the two methods' cubic forces in one shaken supercell.", "The conductivity is the lattice's alone, with three-phonon, four-phonon and natural isotope scattering, and is a mean over directions unless one is named. Relaxation times were summed over a mesh of 10,935 wavevectors, except in the three lowest branches, which our own script summed over 6,000 distinct ones that crowd towards Γ. There the three- and four-phonon rates are interpolated, with the three-phonon ones near Γ calculated on meshes two and four times as fine. For longer waves than were calculated, both are taken to fall as the square of the frequency. What the full solution of the Boltzmann equation adds to the relaxation times' result was taken from a mesh of 2,025 wavevectors, and the tunnelling between branches was added."], "known_error": "This method missed our pass mark against measurements at 300 K. For 11 impurities that give few free carriers, r²SCAN's added thermal resistivity is typically off by a factor of 1.6, either way, where the mark was 1.5. The worst three are off by 2.5 to 3, and the conductivity itself typically by 22%. Of 21 pairs of their samples that differ clearly, 15 are in the right order. A twelfth impurity gave no result. No interstitial is in that check. It's much worse for dopants that give free carriers. For five in Si, 3C-SiC and GaN, the measured added resistivity is typically four times r²SCAN's, and can be far more, probably because the carriers' own scattering is left out. So these values aren't those of a crystal with that many free carriers. The change in the force constants is cut off beyond the nearest atoms, in every method alike. Against r²SCAN's own forces for a frozen sound wave, on ten dopants, that put the bonds' part of the scattering off by about 10% in the middle of the acoustic band, and by a typical factor of 1.5 (2.7 at worst) at the lowest frequencies tested, either way. Against published calculations of 12 defects, r²SCAN's added resistivity is within 40% for nine. For three shallow dopants it's about two to four times smaller than theirs, which we haven't explained."}, "results": {"r²SCAN": {"mean_conductivity_at_300_K_without_free_carriers_W_per_m_K": {"pure": 236, "1e17 per cm³": 235, "1e18 per cm³": 225, "1e19 per cm³": 168, "1e20 per cm³": 73.8, "1e21 per cm³": 25.5}, "defects_per_cm3_that_lower_it_by": {"a tenth": 2.3e+18, "half": 3.2e+19}, "with_1e20_defects_per_cm3": {"fall_at_300_K_percent": 69, "added_thermal_resistivity_at_300_K_m_K_per_kW": 9.3, "conductivity_at_300_K_with_part_of_the_scattering_W_per_m_K": {"the change of the bonds alone, as if the guest had no mass": 74.6}, "other_conductivities_W_per_m_K": {"across c, at 300 K": {"pure": 234, "with_defects": 72.8}, "along c, at 300 K": {"pure": 241, "with_defects": 75.6}, "at 200 K": {"pure": 388, "with_defects": 103}, "at 400 K": {"pure": 169, "with_defects": 59.6}, "at 600 K": {"pure": 106, "with_defects": 44.9}, "with boundaries that limit free paths to 20 nm, at 300 K": {"pure": 21.3, "with_defects": 12.7}, "with boundaries that limit free paths to 100 nm, at 300 K": {"pure": 61.5, "with_defects": 22.6}, "with boundaries that limit free paths to 1000 nm, at 300 K": {"pure": 147, "with_defects": 38.2}}, "below_which_half_of_the_heat_is_carried_by_relaxation_times_at_300_K": {"frequency_THz": {"pure": 3.5}, "free_path_nm": {"pure": 350}}, "mean_scattering_rates_of_phonons_at_300_K_per_ns": {"1 THz": {"by_the_defects": 0.29, "by_their_bonds_alone": 0.28, "in_the_pure_crystal": 1.3}, "1.5 THz": {"by_the_defects": 1.8, "by_their_bonds_alone": 1.7, "in_the_pure_crystal": 2.2}, "2 THz": {"by_the_defects": 8.3, "by_their_bonds_alone": 7.1, "in_the_pure_crystal": 3.9}, "3 THz": {"by_the_defects": 130, "by_their_bonds_alone": 88, "in_the_pure_crystal": 12}, "4 THz": {"by_the_defects": 140, "by_their_bonds_alone": 160, "in_the_pure_crystal": 30}, "6 THz": {"by_the_defects": 140, "by_their_bonds_alone": 140, "in_the_pure_crystal": 27}}}, "lowest_resonance": {"frequency_THz": 3.3}, "the_guest's_neighbours": [{"to": "3 N", "distance_Å": 1.89, "stretching_constant_eV_per_Å2": 8.9}, {"to": "3 Ga", "distance_Å": 2.43, "stretching_constant_eV_per_Å2": 8.3}, {"to": "3 N", "distance_Å": 2.49, "stretching_constant_eV_per_Å2": -2.5}, {"to": "3 Ga", "distance_Å": 2.56, "stretching_constant_eV_per_Å2": 6.2}], "principal_stiffnesses_against_moving_that_atom_alone_eV_per_Å2": {"Al": [13.3, 21.8, 21.8]}}, "HSE06": {"mean_conductivity_at_300_K_without_free_carriers_W_per_m_K": {"pure": 234, "1e17 per cm³": 233, "1e18 per cm³": 224, "1e19 per cm³": 169, "1e20 per cm³": 75.1, "1e21 per cm³": 26.3}, "defects_per_cm3_that_lower_it_by": {"a tenth": 2.4e+18, "half": 3.3e+19}, "with_1e20_defects_per_cm3": {"fall_at_300_K_percent": 68, "added_thermal_resistivity_at_300_K_m_K_per_kW": 9.0, "conductivity_at_300_K_with_part_of_the_scattering_W_per_m_K": {"the change of the bonds alone, as if the guest had no mass": 76.0}, "other_conductivities_W_per_m_K": {"across c, at 300 K": {"pure": 235, "with_defects": 74.7}, "along c, at 300 K": {"pure": 234, "with_defects": 76.1}, "at 200 K": {"pure": 390, "with_defects": 105}, "at 400 K": {"pure": 167, "with_defects": 60.6}, "at 600 K": {"pure": 104, "with_defects": 45.3}, "with boundaries that limit free paths to 20 nm, at 300 K": {"pure": 21.5, "with_defects": 12.8}, "with boundaries that limit free paths to 100 nm, at 300 K": {"pure": 60.9, "with_defects": 22.5}, "with boundaries that limit free paths to 1000 nm, at 300 K": {"pure": 144, "with_defects": 37.9}}, "below_which_half_of_the_heat_is_carried_by_relaxation_times_at_300_K": {"frequency_THz": {"pure": 3.4}, "free_path_nm": {"pure": 370}}, "mean_scattering_rates_of_phonons_at_300_K_per_ns": {"1 THz": {"by_the_defects": 0.3, "by_their_bonds_alone": 0.28, "in_the_pure_crystal": 1.2}, "1.5 THz": {"by_the_defects": 1.9, "by_their_bonds_alone": 1.7, "in_the_pure_crystal": 2.1}, "2 THz": {"by_the_defects": 8.4, "by_their_bonds_alone": 7.1, "in_the_pure_crystal": 3.9}, "3 THz": {"by_the_defects": 130, "by_their_bonds_alone": 89, "in_the_pure_crystal": 12}, "4 THz": {"by_the_defects": 140, "by_their_bonds_alone": 170, "in_the_pure_crystal": 30}, "6 THz": {"by_the_defects": 140, "by_their_bonds_alone": 150, "in_the_pure_crystal": 29}}}, "lowest_resonance": {"frequency_THz": 3.3}, "the_guest's_neighbours": [{"to": "3 N", "distance_Å": 1.88, "stretching_constant_eV_per_Å2": 9.0}, {"to": "3 Ga", "distance_Å": 2.42, "stretching_constant_eV_per_Å2": 8.6}, {"to": "3 N", "distance_Å": 2.5, "stretching_constant_eV_per_Å2": -2.6}, {"to": "3 Ga", "distance_Å": 2.54, "stretching_constant_eV_per_Å2": 6.7}], "principal_stiffnesses_against_moving_that_atom_alone_eV_per_Å2": {"Al": [13.7, 22.1, 22.1]}}, "PBEsol": {"mean_conductivity_at_300_K_without_free_carriers_W_per_m_K": {"pure": 221, "1e17 per cm³": 220, "1e18 per cm³": 211, "1e19 per cm³": 159, "1e20 per cm³": 70.4, "1e21 per cm³": 24.6}, "defects_per_cm3_that_lower_it_by": {"a tenth": 2.4e+18, "half": 3.3e+19}, "with_1e20_defects_per_cm3": {"fall_at_300_K_percent": 68, "added_thermal_resistivity_at_300_K_m_K_per_kW": 9.7, "conductivity_at_300_K_with_part_of_the_scattering_W_per_m_K": {"the change of the bonds alone, as if the guest had no mass": 71.1}, "other_conductivities_W_per_m_K": {"across c, at 300 K": {"pure": 220, "with_defects": 69.5}, "along c, at 300 K": {"pure": 223, "with_defects": 72.1}, "at 200 K": {"pure": 367, "with_defects": 98.7}, "at 400 K": {"pure": 157, "with_defects": 56.8}, "at 600 K": {"pure": 97.0, "with_defects": 42.4}, "with boundaries that limit free paths to 20 nm, at 300 K": {"pure": 20.6, "with_defects": 12.3}, "with boundaries that limit free paths to 100 nm, at 300 K": {"pure": 58.6, "with_defects": 21.7}, "with boundaries that limit free paths to 1000 nm, at 300 K": {"pure": 138, "with_defects": 36.5}}, "below_which_half_of_the_heat_is_carried_by_relaxation_times_at_300_K": {"frequency_THz": {"pure": 3.4}, "free_path_nm": {"pure": 350}}, "mean_scattering_rates_of_phonons_at_300_K_per_ns": {"1 THz": {"by_the_defects": 0.33, "by_their_bonds_alone": 0.31, "in_the_pure_crystal": 1.3}, "1.5 THz": {"by_the_defects": 2.1, "by_their_bonds_alone": 1.9, "in_the_pure_crystal": 2.4}, "2 THz": {"by_the_defects": 10, "by_their_bonds_alone": 8.6, "in_the_pure_crystal": 4.1}, "3 THz": {"by_the_defects": 160, "by_their_bonds_alone": 110, "in_the_pure_crystal": 13}, "4 THz": {"by_the_defects": 130, "by_their_bonds_alone": 140, "in_the_pure_crystal": 33}, "6 THz": {"by_the_defects": 140, "by_their_bonds_alone": 140, "in_the_pure_crystal": 29}}}, "lowest_resonance": {"frequency_THz": 3.1}, "the_guest's_neighbours": [{"to": "3 N", "distance_Å": 1.89, "stretching_constant_eV_per_Å2": 8.5}, {"to": "3 Ga", "distance_Å": 2.42, "stretching_constant_eV_per_Å2": 8.4}, {"to": "3 N", "distance_Å": 2.49, "stretching_constant_eV_per_Å2": -2.2}, {"to": "3 Ga", "distance_Å": 2.55, "stretching_constant_eV_per_Å2": 6.2}], "principal_stiffnesses_against_moving_that_atom_alone_eV_per_Å2": {"Al": [13.1, 20.7, 20.7]}}}, "agreement": "At 300 K, 1e20 of these defects per cm³ lower the mean conductivity by 69% in r²SCAN, 68% in HSE06 and 68% in PBEsol. So the methods agree closely on the added resistivity, whose largest value is 1.07 times the smallest. The lowest resonance is at 3.3 THz in r²SCAN, 3.3 THz in HSE06 and 3.1 THz in PBEsol.", "structure": {"host": {"cell_in_Å": {"r²SCAN": {"a": 3.189, "c": 5.193}, "HSE06": {"a": 3.184, "c": 5.18}, "PBEsol": {"a": 3.181, "c": 5.182}}, "sites_in_r²SCAN": [["Ga", "2b", 0.3333, 0.6667, 0.0], ["N", "2b", 0.3333, 0.6667, 0.3768]], "starting_structure": "a calculated one from the Materials Project"}, "the_guest's_place_in_r²SCAN_as_fractions_of_the_cell": [0.999, 0.999, 0.219], "nearby_atoms_in_r²SCAN_in_Å_from_the_guest_with_x_along_a_and_y_in_the_plane_of_a_and_b": [["Al", 0.0, 0.0, 0.0], ["N", -1.49, -0.86, 0.76], ["N", 1.5, -0.86, 0.76], ["N", 0.0, 1.73, 0.76], ["Ga", -1.76, -1.01, -1.33], ["Ga", 1.76, -1.01, -1.33], ["Ga", 0.0, 2.03, -1.33], ["N", 0.0, -1.79, -1.73], ["N", -1.55, 0.9, -1.73], ["N", 1.56, 0.9, -1.73], ["Ga", 0.0, -2.0, 1.59], ["Ga", -1.73, 1.0, 1.59], ["Ga", 1.73, 1.0, 1.59]]}, "notes": {"on all the methods": ["These values are for this defect alone, spread at random, with no clusters or precipitates. The higher concentrations may be far more than the crystal can dissolve.", "A charged defect comes with free carriers or with other defects that balance its charge, and their own scattering is left out, as is any heat that carriers conduct. For a shallow dopant, the free carriers can scatter more than the dopant does.", "The charge's pull on the ions is included only within the supercell. In 16 tests in r²SCAN, carrying it on to 11 Å by Coulomb's law typically raised the added resistivity by about 10% (from −4 to +21%), so it's probably a little low here, unless other charges screen that pull. The rates at the lowest frequencies typically rose by half, and at most nearly threefold, while some others fell. In 56 more tests it moved the lowest resonance by over 10% in about a tenth, and at most by a factor of two.", "Spin–orbit coupling is left out.", "In r²SCAN, the added resistivity at 1e20 per cm³ changes by 2.1% without the finest mesh of wavevectors, by relaxation times.", "The pure crystal's own force constants and scattering rates were calculated once beforehand, in 599 core-hours, which the runs below leave out.", "VASP prints its BRMIX warning once in a charged cell's first, rough run, since that starts from neutral atoms' density. That one is harmless."]}, "run_times": ["r²SCAN relaxation in VASP, 4 runs (73 to 193 atoms): 672 to 2,660 s each on 32 vCPUs (AMD EPYC, Intel Xeon).", "r²SCAN relaxation in VASP (73 atoms): 213 s on 16 vCPUs (Intel Xeon).", "r²SCAN force constants in VASP, 2 runs (73 atoms): 925 to 2,872 s each on 16 vCPUs (AMD EPYC, Intel Xeon).", "the change in the force constants, and the supercell's stability, 4 runs: 1 to 3 s each on 4 vCPUs (AMD EPYC, Intel Xeon).", "r²SCAN force constants in VASP, 5 runs (193 atoms): 2,006 to 3,917 s each on 32 vCPUs (AMD EPYC, Intel Xeon).", "the T-matrix, and the Boltzmann equation in phono3py, 3 runs: 166 to 191 s each on 16 vCPUs (AMD EPYC, Intel Xeon).", "the scattering's phase shifts, for any resonances, 3 runs: 51 to 76 s each on 16 vCPUs (AMD EPYC).", "HSE06 relaxation in VASP (73 atoms): 848 s on 32 vCPUs (Intel Xeon).", "HSE06 force constants in VASP, 5 runs (73 atoms): 1,440 to 1,607 s each on 32 vCPUs (AMD EPYC, Intel Xeon).", "PBEsol relaxation in VASP (73 atoms): 202 s on 16 vCPUs (AMD EPYC).", "PBEsol force constants in VASP (73 atoms): 1,340 s on 16 vCPUs (AMD EPYC)."]}